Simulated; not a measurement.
{"formula": "Zr3Pd4Bi4", "space_group": "I-42m", "property": "effective masses", "method": {"name": "r²SCAN without spin–orbit coupling or phonons, as the bare bands' conductivity masses, averaged over each edge's carriers at 300 K", "program": "The DFT code and BoltzTraP2 26.3.1", "known_error": "In our tests against HSE06 with spin–orbit coupling, r²SCAN's mean masses were 8% off for the electrons of 12 semiconductors and 13% off for the holes of nine, which were mostly too light."}, "notes": ["A carrier's mass is the harmonic mean over directions.", "The distance to the next band is the least at one k-point, among the states within 0.1 eV of the edge.", "Coordinates of k are in the reciprocal axes of the conventional cell.", "The remaining notes are on the crystal's structure and ground state.", "Without spin–orbit coupling, the gap in r²SCAN of a compound of Pb, Bi or Po can be far wider than the real one, as it is in PbTe and Bi₂Te₃."], "structure": {"cell": {"a": 6.483, "c": 12.716}, "sites": [["Zr", "2a", 0, 0, 0], ["Zr", "4d", 0, 0.5, 0.25], ["Pd", "8i", 0.234, 0.234, 0.1298], ["Bi", "4c", 0, 0.5, 0], ["Bi", "4e", 0, 0, 0.2675]], "relaxed_in": "r²SCAN", "starting_structure": "a calculated one from the Open Quantum Materials Database"}, "values": {"electron_mass_mₑ": 0.3, "electron_masses_by_direction_mₑ": {"in the ab plane": 0.23, "along c": 0.94}, "electron_density_of_states_mass_mₑ": 0.35, "effective_density_of_conduction_states_at_300_K_per_cm3": 5.2e+18, "conduction_bottom_at": "zone-boundary point k = (0, 0, 1)", "distance_to_the_next_conduction_band_eV": 0.16, "hole_mass_mₑ": 0.62, "hole_masses_by_direction_mₑ": {"in the ab plane": 0.42, "along c": 19}, "hole_density_of_states_mass_mₑ": 1.8, "effective_density_of_valence_states_at_300_K_per_cm3": 5.9e+19, "valence_top_at": "zone-boundary point k = (0.5, 0.5, 0)", "distance_to_the_next_valence_band_eV": 0.0}, "ground_state": {"method": "r²SCAN", "program": "dft", "energy_above_hull_meV_per_atom": 0, "magnetic_order": "none"}, "run_times": {"this_property": ["r²SCAN single point with band energies (11 atoms, 5×5×5 k-mesh, bands at 27 k-points): 30 s on 4 vCPUs (AMD EPYC).", "r²SCAN single point with band energies, 5 runs (11 atoms, 5×5×5 k-mesh): from 21 s (bands at 166 k-points) to 34 s (bands at 320 k-points) on 16 vCPUs (AMD EPYC), summing to 2.2 min.", "BoltzTraP2, band interpolation and Boltzmann transport (11 atoms, 7 bands, 654 irreducible k-points): 14 s on 4 vCPUs (AMD EPYC).", "Together these used 38 vCPU-minutes."]}}